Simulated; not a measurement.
{"film": "amorphous Ga–Zn oxide (Ga:Zn = 5:1)", "defect": "one H in an oxygen vacancy", "method": "Plane-wave PAW DFT in VASP 6.6.1, with the potentials In_d, Ga_d_GW, Zn, O and H, at 450 eV, in a periodic amorphous cell of about 72 metal atoms, made self-consistent at the one k-point (¼, ¼, ¼). Each run begins with a rough one in PBEsol, which in a charged cell gives a BRMIX warning, as it starts from neutral atoms. Every run is a single point at a structure that r²SCAN relaxed in our DFT code, in a cell that a learned potential had quenched. A defect's structure is a minimum from a search about one site. It needn't be the lowest there, nor its charge the stable one. The cell has one defect for about 100 O, and a uniform background cancels any charge. Its O are matched to the perfect film's by the least movement, which also names any vacant site, and a distance from the defect is from the nearest of that site and its H. r²SCAN and LAK are meta-GGAs, and HSE06 is a screened hybrid. A quadrupole coupling, as NMR sees it, is C_Q = eQV_zz/h, where V_zz is the largest principal value in size of the electric field gradient at the nucleus, with the atoms at rest and no spin. η is that tensor's asymmetry, from 0 to 1, and near 1 the sign of C_Q means little. Q is 2.85783 for ²H, −25.58 for ¹⁷O, 772 for ¹¹⁵In, 107 for ⁷¹Ga and 122 for ⁶⁷Zn, in mb (Pyykkö, Mol. Phys. 116, 1328, 2018), the last good to 8%. The cores are frozen, so their polarisation is left out. The atoms described are any H, any hydroxyl's O, the nearest metal to any H on metal and, where electrons are trapped, the nearby metal or pair of metals whose spheres gain most s electrons in r²SCAN. Beside an H, those must also match the metals that hold the electrons in our DFT code. If that leaves no O or no metal, the most changed one is added, which is that within 4 Å whose 1s level the defect moves most, up or down. In, Ga and Zn count as bonded to O within 2.65, 2.35 and 2.5 Å, and to H within 2.45, 2.2 and 2.25, and H to O within 1.3.", "film's_making": "The film is modelled by 8 cubic, periodic and stoichiometric cells of 174 atoms, with no surface and no hydrogen of their own. A learned potential cooled each from a melt, at 10 K/ps from 1,900 to 700 K, at no pressure. r²SCAN relaxed the cells to zero pressure, though a cube keeps a shear stress of about 1 GPa, and aged them: it put a vacancy (neutral, and +2) or a proton at each O, or a hydride beside each metal atom, relaxed, undid that and relaxed again, and kept any form that was over 0.04 eV lower with no O–O or metal–metal bond. A wider search can still find lower ones. A sputtered or ALD film isn't made so, and its structure may differ.", "known_errors": "Against PySCF's r²SCAN with all electrons in 11 small molecules, the gradients at In, Ga and Zn were on average 10 to 12% too small with the usual potentials, and 2 to 4% with semicore ones, which free the next s and p shells. With either they were about 4% too small at O, and 3% too large at H. In four cells of amorphous InGaZnO₄, semicore potentials raised In's by 10%, Ga's by 9% and Zn's by 4%. No value here is corrected for that. In five defects' cells with the usual potentials, a cutoff of 600 eV or four k-points moved an element's in r²SCAN by under 1% on average. No larger cell was tried, and no second code has repeated a film.", "lab_check": "Against seven measured couplings of Zn, Ga and O in crystalline oxides and hydroxides, r²SCAN's median miss was 20%, which misses our bar of 15%, LAK's 20% and HSE06's 18%. r²SCAN's were 20 to 26% too small at three Ga, 43% at the one Zn, and up to 17% too large at three O. With semicore potentials, which we tried afterwards, its median miss was 18%. We found none at In or H, or in a film.", "series": "Quadrupole couplings: single H atoms in oxygen vacancies in amorphous Ga–Zn oxide (Ga:Zn = 5:1)", "cell": {"name": "cell 2, site 161", "atoms_with_no_defect": "Ga60 Zn12 O102", "side_Å": 12.89, "film's_density_g/cm³": 5.2}, "charge": "+1", "hydrogen_is": "H on metal", "metals_about_the_vacant_site_in_the_perfect_film": "Ga3", "atoms_within_4_Å_of_the_defect_or_described_below,_by_their_numbers_in_this_cell,_xyz_in_Å": "the vacant site: 0.05 -0.14 0.43; H 173: 0.00 0.00 0.00; Ga 54: 1.39 -0.45 -0.68; Ga 16: -1.55 -0.64 -1.06; Ga 55: -0.20 -0.50 2.78; O 99: -0.20 -1.46 -1.95; O 129: -2.29 -1.09 0.58; O 153: -0.68 1.25 2.48; O 165: 2.50 0.74 0.32; O 149: 0.48 -2.18 2.12; O 73: -2.20 1.07 -1.59; O 97: 2.03 -2.17 -0.27; O 91: 0.94 2.64 -1.00; O 96: 1.97 0.16 -2.36; Ga 34: 0.81 -3.39 0.56; Ga 30: 2.21 2.58 0.49; O 114: 1.28 0.25 3.65; Ga 1: -1.89 -2.75 1.74; Ga 26: 1.34 1.85 -2.68; O 148: -1.01 -3.51 0.18; O 164: -1.81 -1.42 3.17; Ga 49: -3.70 0.00 1.26; Ga 33: 0.75 2.10 3.54; O 142: -3.36 1.73 0.95; Ga 37: -2.92 2.54 -0.64", "about_this_form": ["The perfect film here is a lower form of the cell, to which the search for this defect led."], "nuclei": [{"nucleus": "²H of atom 173", "is": "an H on metal", "neighbours_(and_how_many_O_each_metal_has)": "Ga at 1.61 Å (4 O), Ga at 1.98 Å (4 O); nearest O at 2.44 and 2.60 Å", "C_Q_MHz": {"r²SCAN": 0.06, "LAK": 0.063, "HSE06": 0.061}, "η": {"r²SCAN": 0.39, "LAK": 0.38, "HSE06": 0.4}}, {"nucleus": "¹⁷O of atom 149", "is": "the most changed O within 4 Å", "neighbours_(and_how_many_O_each_metal_has)": "Ga at 1.93 Å (5 O), Ga at 1.93 Å (4 O), Ga at 2.00 Å (5 O)", "from_the_defect_Å": 2.69, "in_the_perfect_film": "Ga at 1.87 Å (5 O), Ga at 1.94 Å (5 O), Ga at 2.01 Å (5 O)", "moved_from_there_Å": 0.24, "in_the_perfect_film_in_r²SCAN": {"C_Q_MHz": 4.97, "η": 0.09}, "C_Q_MHz": {"r²SCAN": 5.14, "LAK": 4.9, "HSE06": 5.23}, "η": {"r²SCAN": 0.3, "LAK": 0.31, "HSE06": 0.31}}, {"nucleus": "⁷¹Ga of atom 54", "is": "the nearest metal to an H on metal", "neighbours": "O at 1.88, 1.88, 1.90 and 2.28 Å; H at 1.61 Å; nearest metal Ga at 2.97 Å", "from_the_defect_Å": 1.61, "in_the_perfect_film": "O at 1.85, 1.86, 1.87 and 1.87 Å; nearest metal Ga at 2.92 Å", "moved_from_there_Å": 0.22, "in_the_perfect_film_in_r²SCAN": {"C_Q_MHz": 15.5, "η": 0.57}, "C_Q_MHz": {"r²SCAN": -12.8, "LAK": -12.8, "HSE06": -12.9}, "η": {"r²SCAN": 0.51, "LAK": 0.53, "HSE06": 0.53}}], "other_atoms_within_4_Å": {"columns": "the atom (and its neighbours), its distance from the defect in Å, C_Q in MHz in the perfect film in r²SCAN, the same here in r²SCAN, LAK and HSE06, and η here in r²SCAN", "rows": ["Ga 16 (4 O and 1 H, was 4 O) 1.98 19.4 -25.4 -25.5 -26.4 0.79", "Ga 55 (4 O, was 5 O) 2.39 -13.7 38.2 38.3 39.4 0.30", "O 99 (Ga3, was Ga2) 2.45 -5.29 4.97 4.61 5.17 0.77", "O 129 (Ga3Zn) 2.53 3.70 4.26 4.08 4.36 0.58", "O 153 (Ga2Zn) 2.58 4.78 4.35 4.00 4.56 0.78", "O 165 (Ga3) 2.60 5.72 5.52 5.08 5.78 0.28", "O 73 (Ga3) 2.92 5.35 5.03 4.73 5.17 0.61", "O 97 (Ga3Zn) 2.92 -2.30 2.59 2.45 2.72 0.80", "O 91 (Ga3) 2.98 5.91 5.96 5.59 6.14 0.32", "O 96 (Ga3) 3.08 6.45 6.34 5.92 6.54 0.18", "Ga 34 (5 O) 3.34 6.7 8.9 9.0 9.3 0.93", "Ga 30 (4 O) 3.43 19.5 20.9 21.1 21.4 0.23", "O 114 (Ga3) 3.46 5.14 5.32 4.94 5.53 0.28", "Ga 1 (5 O) 3.51 -12.3 -8.4 -8.4 -8.6 0.94", "Ga 26 (4 O) 3.52 12.9 12.0 11.8 12.2 0.42", "O 148 (Ga3) 3.54 6.20 5.95 5.62 6.12 0.27", "O 164 (Ga3) 3.55 5.99 5.45 5.24 5.50 0.33", "Ga 49 (4 O) 3.85 23.0 22.2 22.2 23.1 0.74", "Ga 33 (5 O) 3.89 -13.0 11.2 11.2 11.7 0.56", "O 142 (Ga2Zn) 3.90 -5.02 -5.03 -4.75 -5.24 0.90", "Ga 37 (4 O) 3.92 -16.3 -15.6 -15.6 -16.1 0.22"]}, "run_times": ["r²SCAN ground state, with core levels and field gradients, in VASP, 2 runs (174 atoms): 494 to 643 s each on 16 vCPUs (AMD EPYC, Intel Xeon).", "LAK ground state, with core levels and field gradients, in VASP (174 atoms): 745 s on 16 vCPUs (AMD EPYC).", "HSE06 ground state, with core levels and field gradients, in VASP (174 atoms): 4,585 s on 16 vCPUs (AMD EPYC)."]}